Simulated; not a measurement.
{"fragment": "CH3CH(CH3)NCHCH3", "formula": "C5H11N", "face": "NiAl(110)", "about": "Part of a network of reactions for the thermal atomic layer deposition of NiAl on itself. The slab was cut from the crystal at rev-vdW-DF2's lattice (a = 2.881 Å), and is 6.2 Å thick, with its lowest 50% of atoms held and Al and Ni outermost. In rev-vdW-DF2 it had the lowest surface energy of 8 endings of 5 low-index faces that aren't polar, each in its smallest cell, at chemical potentials midway between those of the film's equilibria with its two neighbouring solids. In rev-vdW-DF2's tests of this slab with Cl, CO and an adatom, a finer k-mesh than the energies' moved an energy of adsorption by up to 0.02 eV (1.2%), a wider cell (where the site was the same) by 0.01 eV (1.1%), and more held layers by 0.04 eV (2.9%), where the percentages are of those energies' mean size.", "method": "Plane-wave PAW DFT. rev-vdW-DF2 made the structures and vibrations, from starts that learned potentials proposed, and r²SCAN+rVV10, optB88-vdW and RPBE are single points on those structures. optB88-vdW is close kin to rev-vdW-DF2, so their agreement shows little, and RPBE has no dispersion, so it binds large fragments too weakly. A star marks what is adsorbed. Each fragment is alone in its cell on a clean face, where a film that grows is crowded and rough. Energies are electronic, with no zero-point energy unless they say so. The slab is Al32Ni32, with its lowest 32 atoms held, in a cell of 0.94 nm² by 25 Å, with a dipole correction. Its k-mesh is 2×2 shifted for structures and 3×3 for energies, which are extrapolated from a Gaussian smearing of 0.2 eV. Each energy had a search for lower electronic states. rev-vdW-DF2's also tested for a magnet, and the other methods have spin only where it found one. Free molecules and solids were relaxed in rev-vdW-DF2 too, in cells and meshes of their own, and each method has one cutoff for them and the slab. Atoms count as bonded within 1.22 times the sum of their covalent radii plus 0.1 Å, and hollows of different stacking aren't told apart. Wavenumbers are with the slab held still, so by the reduced mass the stretch of a bond to one of its atoms is too low, by up to about half where that atom is much the lighter.", "search": "The learned potential PET-MAD relaxed 112 starts, which were made by docking it at random sites. It then tried 96 changes to the lowest. Another learned potential relaxed 144 more starts. DFT relaxed 5 of the proposed structures.", "known_errors": ["Against 9 binding energies of H, O and small molecules on Ru, Rh and Ir, derived from measurements, the mean absolute error was 0.33 eV (29% of the mean size) in rev-vdW-DF2, 0.49 (43%) in r²SCAN+rVV10, 0.33 (29%) in optB88-vdW and 0.29 (25%) in RPBE. In rev-vdW-DF2, all of them were too strong. RPBE's error is mostly that of NH₃ and two alkanes, which it binds too weakly or not at all. In rev-vdW-DF2, 7 differences between them of over 0.2 eV (0.61 on average) were 25% off, and 100% had the right sign. So rev-vdW-DF2 missed our pass mark (0.2 eV and 25%, with differences under 50% off and 85% right in sign). Trends between faces are barely tested. No measured case had a halogen, a precursor or a large ligand, or was on Mo or a compound.", "A random 75 early fragments were searched again, about three times as hard and from another seed. In rev-vdW-DF2 that found a state over 0.1 eV lower (3% of a mean formation energy) in 6 of them, by at most 0.8 eV. The larger ones among them had had about 50 to 65 starts on PET-MAD, where later ones have 112."], "adsorption_energy_eV": {"reaction": "CH3CH(CH3)NCHCH3(g) → CH3CH(CH3)NCHCH3*", "rev-vdW-DF2": -1.0, "r²SCAN+rVV10": -1.11, "optB88-vdW": -1.1, "RPBE": -0.02, "range": "1.09 eV, 135% of their mean size (0.11 eV without RPBE)", "signs": "too near zero to tell"}, "formation_energy_eV": {"reaction": "5 CH4(g) + NH3(g) → CH3CH(CH3)NCHCH3* + 6 H2(g)", "rev-vdW-DF2": 3.52, "r²SCAN+rVV10": 4.02, "optB88-vdW": 3.37, "RPBE": 5.22, "range": "1.85 eV, 46% of their mean size (0.65 eV without RPBE)", "signs": "agree"}, "desorption": {"about": "Whole, by detailed balance with an ideal gas, assuming that every collision sticks with no barrier, on 15 sites a nm². It may react sooner. The adsorbate's atoms vibrate harmonically on a rigid slab, with imaginary modes and those under 50 cm⁻¹ raised to that, which understates the entropy of what is loosely bound.", "°C": [200, 300, 400], "rev-vdW-DF2_zero_point_change_on_adsorbing_eV": 0.05, "free_energy_of_adsorption_at_10_Pa_eV": {"rev-vdW-DF2": [0.34, 0.6, 0.86], "r²SCAN+rVV10": [0.23, 0.5, 0.76], "optB88-vdW": [0.24, 0.51, 0.77]}, "log10_rate_constant_per_s": {"rev-vdW-DF2": [7.5, 9.2, 10.3], "r²SCAN+rVV10": [6.4, 8.3, 9.5], "optB88-vdW": [6.5, 8.3, 9.6], "range": [1.1, 0.9, 0.8]}, "unbound_at_this_structure_or_too_weakly_bound_for_a_rate_in": ["RPBE"]}, "in_rev-vdW-DF2": {"bonded": "N to 1 Al", "bonds_to_the_slab_Å": {"N7–Al(s)": [2.07]}, "own_bonds_Å": {"C1–C5": 1.49, "C5–N7": 1.28, "N7–C8": 1.48, "C8–C10": 1.53, "C8–C14": 1.53}, "bader_charge_e": -0.14, "bader_charges_e": {"C1": 0.02, "C5": 0.65, "N7": -1.33, "C8": 0.3, "C10": 0.02, "C14": 0.02}, "work_function_eV": {"clean": 4.89, "with_it": 3.34}, "largest_move_of_a_slab_atom_Å": 0.23, "wavenumbers_cm-1": "36 47 51 87 125 131 159 168 203 234 251 262 342 414 539 682 759 830 886 907 922 937 1041 1107 1119 1128 1156 1309 1339 1348 1353 1366 1392 1418 1420 1430 1437 1445 1451 1651 2762 2898 2936 2938 2940 2979 3001 3006 3011 3016 3087", "poses_and_their_eV_above_it_on_the_structures_mesh": [["N to 1 Al", 0.0], ["N to 1 Al", 0.02], ["C to 1 Ni; N to 2 Al", 0.04], ["C to 1 Al; N to 1 Al and 1 Ni", 0.08], ["C to 1 Ni; N to 1 Al and 1 Ni", 0.17]], "structure_Å": "C1 0.00 0.00 4.39; H2 -1.06 0.13 4.67; H3 0.48 0.98 4.57; H4 0.46 -0.75 5.03; C5 0.07 -0.29 2.93; H6 -0.33 0.51 2.28; N7 0.53 -1.31 2.30; C8 1.11 -2.51 2.95; H9 1.34 -3.18 2.09; C10 0.09 -3.26 3.81; H11 -0.85 -3.41 3.25; H12 0.50 -4.25 4.05; H13 -0.15 -2.75 4.75; C14 2.44 -2.21 3.63; H15 3.11 -1.70 2.93; H16 2.34 -1.60 4.53; H17 2.92 -3.16 3.91; Al(s) 0.54 -1.29 0.23"}, "run_times": ["a search for a fragment's poses with the learned potential PET-MAD (81 atoms): 488 s on 16 vCPUs (AMD EPYC).", "relaxations with a learned potential, and not DFT (81 atoms): 24 s on one shared H100.", "rev-vdW-DF2 relaxation of a slab, 6 runs (64 to 81 atoms): 23 to 242 s each on 16 vCPUs (AMD EPYC, Intel Xeon).", "rev-vdW-DF2 single point on a slab, with a search for lower electronic states, 3 runs (64 to 81 atoms): 12 to 230 s each on 16 vCPUs (AMD EPYC, Intel Xeon).", "r²SCAN+rVV10 single point on a slab, with a search for lower electronic states, 2 runs (64 to 81 atoms): 68 to 322 s each on 16 vCPUs (AMD EPYC, Intel Xeon).", "optB88-vdW single point on a slab, with a search for lower electronic states, 2 runs (64 to 81 atoms): 25 to 52 s each on 16 vCPUs (AMD EPYC, Intel Xeon).", "RPBE single point on a slab, with a search for lower electronic states, 2 runs (64 to 81 atoms): 17 to 105 s each on 16 vCPUs (AMD EPYC, Intel Xeon).", "rev-vdW-DF2 force constants of an adsorbate by finite differences in the DFT code, 3 runs (81 atoms): 252 to 631 s each on 16 vCPUs (AMD EPYC, Intel Xeon)."]}